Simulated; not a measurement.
{"material": "amorphous B₂Ba₂O₅ on 4H-SiC", "family": "amorphous insulators on GaN and silicon carbide", "design": {"channel": "4H-SiC", "host": "B", "guest": "Ba", "share": 0.5, "nitrogen": 0}, "what": "one periodic stack of amorphous B₂Ba₂O₅ and 4H-SiC(0001), with two interfaces", "formula": "Ba22B22C120H24O67Si120", "method": "Quenched from the melt with the learned potential PET-MAD, and partly relaxed in r²SCAN with the channel's inner planes held. The barriers use this stack's line-up, HSE06 edges for the channel, and dielectric-dependent PBE0 edges for the vibrating glass. The channel is two mirrored halves, whose backs are capped with hydrogen and face each other across a gap.", "check_against_measurements": {"summary": "Barriers for holes were compared with 18 photoemission values from three groups, mostly of simple oxides on GaN. A change of insulator within one group's values was 0.63 eV off, against 1.03 eV for predicting no change, but among the metal oxides alone it was hardly better than predicting no change. Barriers for electrons failed the same check (1.6 eV off, no better than no change), and oxynitrides, the interface's own dipole and the other properties are unchecked.", "properties": {"barrier for holes": {"bar": "missed, with an error in a change of 0.63 eV, where 0.5 was allowed and predicting no change gives 1.03", "least_change_taken_as_resolved": "0.65 eV"}}, "failed": {"barrier for electrons": "an error in a change of 1.63 eV, against a bar of 0.50 and 1.60 for predicting no change"}}, "known_limit": "Against 12 measured cases on GaN and SiC, ten of this method's conduction edges were within about 0.8 eV, as often high as low. MgO's was about 3 eV too low, and that of an oxide of Al and Ti 1.5 eV too high. So a change in the barrier for electrons between insulators was no better than predicting none.", "caveats": ["By our own rule, a cell is partly crystallised if its cations' strongest Bragg peak is over half a perfect crystal's. Glassy ones have 0.15 to 0.4 of it, and some lie between.", "The hybrid's gaps of these glasses can miss those of real films by about 2 eV either way. Silica's is 9.9 eV against a measured 8.9 (Afanas'ev and Stesmans, 2000), and MgO's barriers on GaN are 2.3 eV for holes and 0.1 for electrons, against a measured 1.2 and 2.8 (Supardan and colleagues, 2019)."], "quench_ps": 14.1, "partly_crystallised": false, "strongest_bragg_peak_of_the_cations": 0.238, "barriers_ev": {"electrons": 0.857, "holes": 1.958}, "r2scan_gap_at_one_k_point_ev": 1.26, "largest_force_left_ev_angstrom": 0.073, "structure_from_learned_potential": {"lattice_angstrom": [[9.228, 5.328, 0.0], [-9.228, 5.328, 0.0], [0.0, 0.0, 49.661]], "sites_fractional": [["Si", 0.0017, 0.5038, 0.5426], ["Si", 0.1623, 0.8329, 0.5524], ["Si", 0.0081, 0.0062, 0.5503], ["Si", 0.1691, 0.3377, 0.5506], ["Si", 0.3312, 0.6671, 0.554], ["Si", 0.3327, 0.1674, 0.5507], ["Si", 0.5014, 0.5031, 0.5541], ["Si", 0.6704, 0.8383, 0.5545], ["Si", 0.4997, 0.0005, 0.5544], ["Si", 0.6732, 0.3327, 0.5541], ["Si", 0.8326, 0.6722, 0.5539], ["Si", 0.8395, 0.1693, 0.5497], ["C", 0.1689, 0.6701, 0.5385], ["C", 0.3326, 0.9996, 0.5398], ["C", 0.1702, 0.1726, 0.5377], ["C", 0.3347, 0.5027, 0.5399], ["C", 0.5002, 0.8341, 0.5409], ["C", 0.5045, 0.3346, 0.5409], ["C", 0.6668, 0.6695, 0.5403], ["C", 0.8378, 0.0019, 0.5393], ["C", 0.6694, 0.1665, 0.5399], ["C", 0.8335, 0.5034, 0.5396], ["C", 0.9989, 0.8353, 0.539], ["C", 0.0031, 0.3369, 0.5373], ["Si", 0.1685, 0.6685, 0.5003], ["Si", 0.3334, 0.9998, 0.5017], ["Si", 0.1676, 0.1677, 0.5004], ["Si", 0.3346, 0.501, 0.5017], ["Si", 0.5003, 0.8332, 0.5024], ["Si", 0.5009, 0.3336, 0.502], ["Si", 0.6664, 0.6677, 0.5022], ["Si", 0.8331, 0.999, 0.5012], ["Si", 0.6659, 0.1658, 0.5017], ["Si", 0.8319, 0.5006, 0.5007], ["Si", 0.9993, 0.8337, 0.5013], ["Si", 0.0006, 0.3332, 0.4995], ["C", 0.1667, 0.5, 0.4886], ["C", 0.3333, 0.8333, 0.4886], ["C", 0.1667, 1.0, 0.4886], ["C", 0.3333, 0.3333, 0.4886], ["C", 0.5, 0.6667, 0.4886], ["C", 0.5, 0.1667, 0.4886], ["C", 0.6667, 0.5, 0.4886], ["C", 0.8333, 0.8333, 0.4886], ["C", 0.6667, 1.0, 0.4886], ["C", 0.8333, 0.3333, 0.4886], ["C", 0.0, 0.6667, 0.4886], ["C", 0.0, 0.1667, 0.4886], ["Si", 0.1667, 0.5, 0.4504], ["Si", 0.3333, 0.8333, 0.4504], ["Si", 0.1667, 1.0, 0.4504], ["Si", 0.3333, 0.3333, 0.4504], ["Si", 0.5, 0.6667, 0.4504], ["Si", 0.5, 0.1667, 0.4504], ["Si", 0.6667, 0.5, 0.4504], ["Si", 0.8333, 0.8333, 0.4504], ["Si", 0.6667, 1.0, 0.4504], ["Si", 0.8333, 0.3333, 0.4504], ["Si", 0.0, 0.6667, 0.4504], ["Si", 0.0, 0.1667, 0.4504], ["C", 0.1667, 0.6667, 0.4377], ["C", 0.3333, 0.0, 0.4377], ["C", 0.1667, 0.1667, 0.4377], ["C", 0.3333, 0.5, 0.4377], ["C", 0.5, 0.8333, 0.4377], ["C", 0.5, 0.3333, 0.4377], ["C", 0.6667, 0.6667, 0.4377], ["C", 0.8333, 0.0, 0.4377], ["C", 0.6667, 0.1667, 0.4377], ["C", 0.8333, 0.5, 0.4377], ["C", 0.0, 0.8333, 0.4377], ["C", 0.0, 0.3333, 0.4377], ["Si", 0.1667, 0.6667, 0.3997], ["Si", 0.3333, 0.0, 0.3997], ["Si", 0.1667, 0.1667, 0.3997], ["Si", 0.3333, 0.5, 0.3997], ["Si", 0.5, 0.8333, 0.3997], ["Si", 0.5, 0.3333, 0.3997], ["Si", 0.6667, 0.6667, 0.3997], ["Si", 0.8333, 0.0, 0.3997], ["Si", 0.6667, 0.1667, 0.3997], ["Si", 0.8333, 0.5, 0.3997], ["Si", 0.0, 0.8333, 0.3997], ["Si", 0.0, 0.3333, 0.3997], ["C", 1.0, 0.5, 0.3872], ["C", 0.1667, 0.8333, 0.3872], ["C", 0.0, 0.0, 0.3872], ["C", 0.1667, 0.3333, 0.3872], ["C", 0.3333, 0.6667, 0.3872], ["C", 0.3333, 0.1667, 0.3872], ["C", 0.5, 0.5, 0.3872], ["C", 0.6667, 0.8333, 0.3872], ["C", 0.5, 1.0, 0.3872], ["C", 0.6667, 0.3333, 0.3872], ["C", 0.8333, 0.6667, 0.3872], ["C", 0.8333, 0.1667, 0.3872], ["Si", 1.0, 0.5, 0.349], ["Si", 0.1667, 0.8333, 0.349], ["Si", 0.0, 0.0, 0.349], ["Si", 0.1667, 0.3333, 0.349], ["Si", 0.3333, 0.6667, 0.349], ["Si", 0.3333, 0.1667, 0.349], ["Si", 0.5, 0.5, 0.349], ["Si", 0.6667, 0.8333, 0.349], ["Si", 0.5, 1.0, 0.349], ["Si", 0.6667, 0.3333, 0.349], ["Si", 0.8333, 0.6667, 0.349], ["Si", 0.8333, 0.1667, 0.349], ["C", 0.1667, 0.6667, 0.3363], ["C", 0.3333, 0.0, 0.3363], ["C", 0.1667, 0.1667, 0.3363], ["C", 0.3333, 0.5, 0.3363], ["C", 0.5, 0.8333, 0.3363], ["C", 0.5, 0.3333, 0.3363], ["C", 0.6667, 0.6667, 0.3363], ["C", 0.8333, 0.0, 0.3363], ["C", 0.6667, 0.1667, 0.3363], ["C", 0.8333, 0.5, 0.3363], ["C", 0.0, 0.8333, 0.3363], ["C", 0.0, 0.3333, 0.3363], ["H", 0.1667, 0.6667, 0.3148], ["H", 0.3333, 0.0, 0.3148], ["H", 0.1667, 0.1667, 0.3148], ["H", 0.3333, 0.5, 0.3148], ["H", 0.5, 0.8333, 0.3148], ["H", 0.5, 0.3333, 0.3148], ["H", 0.6667, 0.6667, 0.3148], ["H", 0.8333, 0.0, 0.3148], ["H", 0.6667, 0.1667, 0.3148], ["H", 0.8333, 0.5, 0.3148], ["H", 0.0, 0.8333, 0.3148], ["H", 0.0, 0.3333, 0.3148], ["Si", 0.008, 0.5071, 0.9994], ["Si", 0.1679, 0.831, 0.0006], ["Si", 0.0016, 0.0035, 0.9972], ["Si", 0.169, 0.3361, 0.0004], ["Si", 0.3303, 0.6714, 0.0006], ["Si", 0.3333, 0.1665, 0.9966], ["Si", 0.4899, 0.4964, 0.0002], ["Si", 0.669, 0.8353, 0.9968], ["Si", 0.5067, 0.0075, 0.9988], ["Si", 0.6644, 0.329, 0.0004], ["Si", 0.8329, 0.6668, 0.008], ["Si", 0.8296, 0.1692, 0.9992], ["C", 0.1663, 0.6681, 0.0147], ["C", 0.3345, 0.0009, 0.0114], ["C", 0.1681, 0.168, 0.0117], ["C", 0.3318, 0.5042, 0.0136], ["C", 0.5028, 0.8365, 0.0112], ["C", 0.4991, 0.3343, 0.0118], ["C", 0.6632, 0.665, 0.0117], ["C", 0.8337, 0.0019, 0.011], ["C", 0.6672, 0.1684, 0.0143], ["C", 0.8347, 0.4993, 0.0119], ["C", 0.0008, 0.835, 0.0126], ["C", 0.0001, 0.3354, 0.0115], ["Si", 0.167, 0.6668, 0.0515], ["Si", 0.3342, 0.0006, 0.0499], ["Si", 0.1669, 0.1667, 0.0498], ["Si", 0.3327, 0.5005, 0.051], ["Si", 0.5011, 0.8348, 0.0498], ["Si", 0.4988, 0.3324, 0.0501], ["Si", 0.6651, 0.6666, 0.051], ["Si", 0.8333, 0.0008, 0.0495], ["Si", 0.6662, 0.1661, 0.0511], ["Si", 0.8338, 0.4989, 0.0512], ["Si", 0.0011, 0.8348, 0.0512], ["Si", 0.0002, 0.3334, 0.0501], ["C", 0.1667, 0.5, 0.0633], ["C", 0.3333, 0.8333, 0.0633], ["C", 0.1667, 1.0, 0.0633], ["C", 0.3333, 0.3333, 0.0633], ["C", 0.5, 0.6667, 0.0633], ["C", 0.5, 0.1667, 0.0633], ["C", 0.6667, 0.5, 0.0633], ["C", 0.8333, 0.8333, 0.0633], ["C", 0.6667, 1.0, 0.0633], ["C", 0.8333, 0.3333, 0.0633], ["C", 0.0, 0.6667, 0.0633], ["C", 0.0, 0.1667, 0.0633], ["Si", 0.1667, 0.5, 0.1014], ["Si", 0.3333, 0.8333, 0.1014], ["Si", 0.1667, 1.0, 0.1014], ["Si", 0.3333, 0.3333, 0.1014], ["Si", 0.5, 0.6667, 0.1014], ["Si", 0.5, 0.1667, 0.1014], ["Si", 0.6667, 0.5, 0.1014], ["Si", 0.8333, 0.8333, 0.1014], ["Si", 0.6667, 1.0, 0.1014], ["Si", 0.8333, 0.3333, 0.1014], ["Si", 0.0, 0.6667, 0.1014], ["Si", 0.0, 0.1667, 0.1014], ["C", 0.1667, 0.6667, 0.1141], ["C", 0.3333, 0.0, 0.1141], ["C", 0.1667, 0.1667, 0.1141], ["C", 0.3333, 0.5, 0.1141], ["C", 0.5, 0.8333, 0.1141], ["C", 0.5, 0.3333, 0.1141], ["C", 0.6667, 0.6667, 0.1141], ["C", 0.8333, 0.0, 0.1141], ["C", 0.6667, 0.1667, 0.1141], ["C", 0.8333, 0.5, 0.1141], ["C", 0.0, 0.8333, 0.1141], ["C", 0.0, 0.3333, 0.1141], ["Si", 0.1667, 0.6667, 0.1521], ["Si", 0.3333, 0.0, 0.1521], ["Si", 0.1667, 0.1667, 0.1521], ["Si", 0.3333, 0.5, 0.1521], ["Si", 0.5, 0.8333, 0.1521], ["Si", 0.5, 0.3333, 0.1521], ["Si", 0.6667, 0.6667, 0.1521], ["Si", 0.8333, 0.0, 0.1521], ["Si", 0.6667, 0.1667, 0.1521], ["Si", 0.8333, 0.5, 0.1521], ["Si", 0.0, 0.8333, 0.1521], ["Si", 0.0, 0.3333, 0.1521], ["C", 1.0, 0.5, 0.1647], ["C", 0.1667, 0.8333, 0.1647], ["C", 0.0, 0.0, 0.1647], ["C", 0.1667, 0.3333, 0.1647], ["C", 0.3333, 0.6667, 0.1647], ["C", 0.3333, 0.1667, 0.1647], ["C", 0.5, 0.5, 0.1647], ["C", 0.6667, 0.8333, 0.1647], ["C", 0.5, 1.0, 0.1647], ["C", 0.6667, 0.3333, 0.1647], ["C", 0.8333, 0.6667, 0.1647], ["C", 0.8333, 0.1667, 0.1647], ["Si", 1.0, 0.5, 0.2028], ["Si", 0.1667, 0.8333, 0.2028], ["Si", 0.0, 0.0, 0.2028], ["Si", 0.1667, 0.3333, 0.2028], ["Si", 0.3333, 0.6667, 0.2028], ["Si", 0.3333, 0.1667, 0.2028], ["Si", 0.5, 0.5, 0.2028], ["Si", 0.6667, 0.8333, 0.2028], ["Si", 0.5, 1.0, 0.2028], ["Si", 0.6667, 0.3333, 0.2028], ["Si", 0.8333, 0.6667, 0.2028], ["Si", 0.8333, 0.1667, 0.2028], ["C", 0.1667, 0.6667, 0.2155], ["C", 0.3333, 0.0, 0.2155], ["C", 0.1667, 0.1667, 0.2155], ["C", 0.3333, 0.5, 0.2155], ["C", 0.5, 0.8333, 0.2155], ["C", 0.5, 0.3333, 0.2155], ["C", 0.6667, 0.6667, 0.2155], ["C", 0.8333, 0.0, 0.2155], ["C", 0.6667, 0.1667, 0.2155], ["C", 0.8333, 0.5, 0.2155], ["C", 0.0, 0.8333, 0.2155], ["C", 0.0, 0.3333, 0.2155], ["H", 0.1667, 0.6667, 0.2371], ["H", 0.3333, 0.0, 0.2371], ["H", 0.1667, 0.1667, 0.2371], ["H", 0.3333, 0.5, 0.2371], ["H", 0.5, 0.8333, 0.2371], ["H", 0.5, 0.3333, 0.2371], ["H", 0.6667, 0.6667, 0.2371], ["H", 0.8333, 0.0, 0.2371], ["H", 0.6667, 0.1667, 0.2371], ["H", 0.8333, 0.5, 0.2371], ["H", 0.0, 0.8333, 0.2371], ["H", 0.0, 0.3333, 0.2371], ["Ba", 0.7228, 0.5348, 0.8614], ["Ba", 0.1699, 0.4351, 0.6577], ["O", 0.6994, 0.3389, 0.5862], ["O", 0.6869, 0.8557, 0.5868], ["Ba", 0.5372, 0.3709, 0.9262], ["O", 0.3126, 0.7161, 0.6595], ["O", 0.4143, 0.9656, 0.8224], ["O", 0.0241, 0.7467, 0.6451], ["B", 0.8377, 0.4203, 0.6747], ["Ba", 0.5211, 0.341, 0.6204], ["Ba", 0.1168, 0.7575, 0.8168], ["O", 0.0001, 0.9546, 0.9012], ["Ba", 0.6718, 0.6408, 0.6994], ["B", 0.5985, 0.1365, 0.9052], ["B", 0.4037, 0.8563, 0.6686], ["O", 0.0056, 0.9873, 0.9657], ["O", 0.002, 0.7545, 0.7686], ["O", 0.1784, 0.6852, 0.9287], ["Ba", 0.4874, 0.6909, 0.6196], ["O", 0.3098, 0.2125, 0.8952], ["O", 0.1747, 0.0866, 0.6246], ["O", 0.6693, 0.8141, 0.9649], ["O", 0.9583, 0.4152, 0.6842], ["O", 0.6827, 0.1995, 0.9285], ["B", 0.8319, 0.0159, 0.6923], ["O", 0.8179, 0.0227, 0.885], ["O", 0.2159, 0.2679, 0.7423], ["O", 0.1354, 0.2905, 0.8791], ["Ba", 0.866, 0.7562, 0.9389], ["O", 0.8073, 0.1818, 0.9668], ["Ba", 0.2673, 0.9788, 0.9261], ["O", 0.9514, 0.3765, 0.7907], ["B", 0.2221, 0.2536, 0.8886], ["O", 0.9963, 0.2508, 0.6234], ["O", 0.4555, 0.4891, 0.9674], ["O", 0.7744, 0.3576, 0.6502], ["O", 0.8801, 0.1901, 0.582], ["O", 0.4375, 0.096, 0.7441], ["O", 0.6728, 0.6192, 0.9054], ["B", 0.0323, 0.8262, 0.7455], ["O", 0.4863, 0.4378, 0.7379], ["Ba", 0.5926, 0.1636, 0.6966], ["B", 0.4266, 0.0215, 0.7985], ["B", 0.5687, 0.1672, 0.7598], ["O", 0.3309, 0.4748, 0.7959], ["O", 0.4991, 0.7355, 0.7178], ["O", 0.8492, 0.9337, 0.6762], ["Ba", 0.6519, 0.0761, 0.8511], ["O", 0.3006, 0.9668, 0.782], ["O", 0.5552, 0.1319, 0.787], ["Ba", 0.959, 0.5549, 0.611], ["Ba", 0.7088, 0.1245, 0.6222], ["O", 0.1603, 0.8032, 0.9681], ["O", 0.4362, 0.2532, 0.6711], ["B", 0.3182, 0.4351, 0.9535], ["O", 0.3069, 0.1588, 0.5841], ["O", 0.9134, 0.8189, 0.8369], ["O", 0.6898, 0.2616, 0.7477], ["B", 0.9815, 0.4719, 0.8552], ["Ba", 0.4944, 0.7519, 0.9248], ["B", 0.171, 0.6761, 0.9563], ["Ba", 0.8994, 0.8677, 0.6241], ["O", 0.1846, 0.9386, 0.7394], ["O", 0.4997, 0.0094, 0.5867], ["O", 0.1138, 0.5484, 0.8439], ["O", 0.886, 0.032, 0.8233], ["O", 0.3037, 0.6755, 0.9682], ["Ba", 0.0831, 0.6947, 0.6931], ["Ba", 0.0228, 0.402, 0.9197], ["O", 0.346, 0.9251, 0.6838], ["O", 0.54, 0.9375, 0.6573], ["O", 0.0423, 0.031, 0.5835], ["O", 0.8334, 0.6685, 0.5861], ["Ba", 0.2891, 0.9128, 0.6239], ["B", 0.8973, 0.9244, 0.8304], ["O", 0.1423, 0.8139, 0.5842], ["O", 0.7804, 0.4821, 0.6912], ["O", 0.3204, 0.4593, 0.9275], ["B", 0.8944, 0.4121, 0.8117], ["O", 0.0333, 0.5391, 0.967], ["Ba", 0.1076, 0.3144, 0.8257], ["O", 0.5404, 0.041, 0.9663], ["B", 0.3966, 0.3578, 0.6726], ["O", 0.6715, 0.3112, 0.968], ["O", 0.9441, 0.8004, 0.7239], ["O", 0.8229, 0.102, 0.7084], ["B", 0.6735, 0.1766, 0.9569], ["O", 0.2291, 0.5889, 0.7251], ["B", 0.3502, 0.3546, 0.7399], ["Ba", 0.9944, 0.333, 0.7414], ["O", 0.93, 0.4946, 0.878], ["O", 0.587, 0.5452, 0.8081], ["B", 0.01, 0.2538, 0.5969], ["O", 0.3421, 0.1696, 0.9646], ["O", 0.142, 0.3263, 0.5836], ["O", 0.8557, 0.5156, 0.8118], ["O", 0.8802, 0.3444, 0.8379], ["B", 0.4592, 0.5127, 0.8019], ["B", 0.1748, 0.0965, 0.5979], ["B", 0.3653, 0.6626, 0.722], ["O", 0.4935, 0.5026, 0.5864], ["B", 0.3048, 0.9985, 0.7553], ["O", 0.5099, 0.9908, 0.9025], ["B", 0.911, 0.9911, 0.8927], ["Ba", 0.1774, 0.0614, 0.6918], ["O", 0.3056, 0.6585, 0.586], ["Ba", 0.7488, 0.5247, 0.7682], ["O", 0.2728, 0.3258, 0.6866], ["O", 0.1885, 0.357, 0.9675], ["O", 0.6119, 0.2327, 0.8856], ["O", 0.4695, 0.4877, 0.6582]]}, "structure_after_r2scan": {"lattice_angstrom": [[9.228, 5.328, 0.0], [-9.228, 5.328, 0.0], [0.0, 0.0, 49.661]], "sites_fractional": [["Si", 0.0007, 0.5016, 0.5425], ["Si", 0.1592, 0.8295, 0.5522], ["Si", 0.0048, 0.0031, 0.5504], ["Si", 0.1683, 0.3356, 0.5504], ["Si", 0.3306, 0.6662, 0.554], ["Si", 0.3293, 0.1634, 0.551], ["Si", 0.4996, 0.4987, 0.5543], ["Si", 0.6671, 0.8344, 0.5548], ["Si", 0.4982, 0.9992, 0.5541], ["Si", 0.671, 0.3299, 0.5539], ["Si", 0.8305, 0.6674, 0.5534], ["Si", 0.8378, 0.1676, 0.5496], ["C", 0.1678, 0.6681, 0.5384], ["C", 0.3306, 0.9971, 0.5398], ["C", 0.1679, 0.1698, 0.5379], ["C", 0.3342, 0.5012, 0.54], ["C", 0.4992, 0.8329, 0.5409], ["C", 0.5015, 0.331, 0.541], ["C", 0.6648, 0.6664, 0.5405], ["C", 0.8349, 0.9992, 0.5395], ["C", 0.6679, 0.1644, 0.5398], ["C", 0.8322, 0.5003, 0.5393], ["C", 0.9966, 0.833, 0.5389], ["C", 0.002, 0.3348, 0.5372], ["Si", 0.1682, 0.668, 0.5002], ["Si", 0.3329, 0.9993, 0.5017], ["Si", 0.1675, 0.1674, 0.5005], ["Si", 0.3346, 0.5008, 0.5018], ["Si", 0.5002, 0.8329, 0.5024], ["Si", 0.5003, 0.3326, 0.5021], ["Si", 0.666, 0.6672, 0.5023], ["Si", 0.8324, 0.9983, 0.5013], ["Si", 0.6657, 0.1653, 0.5016], ["Si", 0.832, 0.5001, 0.5005], ["Si", 0.9988, 0.8335, 0.5013], ["Si", 0.0005, 0.3331, 0.4994], ["C", 0.1667, 0.5, 0.4886], ["C", 0.3333, 0.8333, 0.4886], ["C", 0.1667, 1.0, 0.4886], ["C", 0.3333, 0.3333, 0.4886], ["C", 0.5, 0.6667, 0.4886], ["C", 0.5, 0.1667, 0.4886], ["C", 0.6667, 0.5, 0.4886], ["C", 0.8333, 0.8333, 0.4886], ["C", 0.6667, 1.0, 0.4886], ["C", 0.8333, 0.3333, 0.4886], ["C", 0.0, 0.6667, 0.4886], ["C", 0.0, 0.1667, 0.4886], ["Si", 0.1667, 0.5, 0.4504], ["Si", 0.3333, 0.8333, 0.4504], ["Si", 0.1667, 1.0, 0.4504], ["Si", 0.3333, 0.3333, 0.4504], ["Si", 0.5, 0.6667, 0.4504], ["Si", 0.5, 0.1667, 0.4504], ["Si", 0.6667, 0.5, 0.4504], ["Si", 0.8333, 0.8333, 0.4504], ["Si", 0.6667, 1.0, 0.4504], ["Si", 0.8333, 0.3333, 0.4504], ["Si", 0.0, 0.6667, 0.4504], ["Si", 0.0, 0.1667, 0.4504], ["C", 0.1667, 0.6667, 0.4377], ["C", 0.3333, 0.0, 0.4377], ["C", 0.1667, 0.1667, 0.4377], ["C", 0.3333, 0.5, 0.4377], ["C", 0.5, 0.8333, 0.4377], ["C", 0.5, 0.3333, 0.4377], ["C", 0.6667, 0.6667, 0.4377], ["C", 0.8333, 0.0, 0.4377], ["C", 0.6667, 0.1667, 0.4377], ["C", 0.8333, 0.5, 0.4377], ["C", 0.0, 0.8333, 0.4377], ["C", 0.0, 0.3333, 0.4377], ["Si", 0.1667, 0.6667, 0.3997], ["Si", 0.3333, 0.0, 0.3997], ["Si", 0.1667, 0.1667, 0.3997], ["Si", 0.3333, 0.5, 0.3997], ["Si", 0.5, 0.8333, 0.3997], ["Si", 0.5, 0.3333, 0.3997], ["Si", 0.6667, 0.6667, 0.3997], ["Si", 0.8333, 0.0, 0.3997], ["Si", 0.6667, 0.1667, 0.3997], ["Si", 0.8333, 0.5, 0.3997], ["Si", 0.0, 0.8333, 0.3997], ["Si", 0.0, 0.3333, 0.3997], ["C", 1.0, 0.5, 0.3872], ["C", 0.1667, 0.8333, 0.3872], ["C", 0.0, 0.0, 0.3872], ["C", 0.1667, 0.3333, 0.3872], ["C", 0.3333, 0.6667, 0.3872], ["C", 0.3333, 0.1667, 0.3872], ["C", 0.5, 0.5, 0.3872], ["C", 0.6667, 0.8333, 0.3872], ["C", 0.5, 1.0, 0.3872], ["C", 0.6667, 0.3333, 0.3872], ["C", 0.8333, 0.6667, 0.3872], ["C", 0.8333, 0.1667, 0.3872], ["Si", 1.0, 0.5, 0.349], ["Si", 0.1667, 0.8333, 0.349], ["Si", 0.0, 0.0, 0.349], ["Si", 0.1667, 0.3333, 0.349], ["Si", 0.3333, 0.6667, 0.349], ["Si", 0.3333, 0.1667, 0.349], ["Si", 0.5, 0.5, 0.349], ["Si", 0.6667, 0.8333, 0.349], ["Si", 0.5, 1.0, 0.349], ["Si", 0.6667, 0.3333, 0.349], ["Si", 0.8333, 0.6667, 0.349], ["Si", 0.8333, 0.1667, 0.349], ["C", 0.1667, 0.6667, 0.3363], ["C", 0.3333, 0.0, 0.3363], ["C", 0.1667, 0.1667, 0.3363], ["C", 0.3333, 0.5, 0.3363], ["C", 0.5, 0.8333, 0.3363], ["C", 0.5, 0.3333, 0.3363], ["C", 0.6667, 0.6667, 0.3363], ["C", 0.8333, 0.0, 0.3363], ["C", 0.6667, 0.1667, 0.3363], ["C", 0.8333, 0.5, 0.3363], ["C", 0.0, 0.8333, 0.3363], ["C", 0.0, 0.3333, 0.3363], ["H", 0.1667, 0.6667, 0.3148], ["H", 0.3333, 0.0, 0.3148], ["H", 0.1667, 0.1667, 0.3148], ["H", 0.3333, 0.5, 0.3148], ["H", 0.5, 0.8333, 0.3148], ["H", 0.5, 0.3333, 0.3148], ["H", 0.6667, 0.6667, 0.3148], ["H", 0.8333, 0.0, 0.3148], ["H", 0.6667, 0.1667, 0.3148], ["H", 0.8333, 0.5, 0.3148], ["H", 0.0, 0.8333, 0.3148], ["H", 0.0, 0.3333, 0.3148], ["Si", 0.0072, 0.505, 0.9997], ["Si", 0.1673, 0.8292, 0.0009], ["Si", 0.0012, 0.0023, 0.9972], ["Si", 0.1691, 0.3349, 0.0005], ["Si", 0.33, 0.67, 0.001], ["Si", 0.3321, 0.1645, 0.9968], ["Si", 0.4903, 0.4952, 0.0004], ["Si", 0.6679, 0.8339, 0.9972], ["Si", 0.5059, 0.0056, 0.999], ["Si", 0.6633, 0.3273, 0.0004], ["Si", 0.833, 0.6659, 0.0085], ["Si", 0.8295, 0.168, 0.9992], ["C", 0.1658, 0.6666, 0.0149], ["C", 0.334, 0.9995, 0.0114], ["C", 0.1674, 0.1668, 0.0117], ["C", 0.3319, 0.5031, 0.0136], ["C", 0.5021, 0.8353, 0.0114], ["C", 0.4987, 0.3328, 0.0118], ["C", 0.6631, 0.6638, 0.0119], ["C", 0.8334, 0.0011, 0.011], ["C", 0.6668, 0.1671, 0.0142], ["C", 0.8338, 0.4976, 0.0118], ["C", 0.0008, 0.8343, 0.0127], ["C", 0.0, 0.3338, 0.0115], ["Si", 0.167, 0.6665, 0.0515], ["Si", 0.3341, 0.0001, 0.0498], ["Si", 0.1666, 0.1665, 0.0498], ["Si", 0.3327, 0.5002, 0.051], ["Si", 0.5009, 0.8346, 0.0499], ["Si", 0.4987, 0.3321, 0.0501], ["Si", 0.665, 0.6662, 0.0511], ["Si", 0.8332, 0.0009, 0.0495], ["Si", 0.6659, 0.1658, 0.051], ["Si", 0.8335, 0.4986, 0.0513], ["Si", 0.001, 0.8347, 0.0513], ["Si", 0.0002, 0.3331, 0.0501], ["C", 0.1667, 0.5, 0.0633], ["C", 0.3333, 0.8333, 0.0633], ["C", 0.1667, 1.0, 0.0633], ["C", 0.3333, 0.3333, 0.0633], ["C", 0.5, 0.6667, 0.0633], ["C", 0.5, 0.1667, 0.0633], ["C", 0.6667, 0.5, 0.0633], ["C", 0.8333, 0.8333, 0.0633], ["C", 0.6667, 1.0, 0.0633], ["C", 0.8333, 0.3333, 0.0633], ["C", 0.0, 0.6667, 0.0633], ["C", 0.0, 0.1667, 0.0633], ["Si", 0.1667, 0.5, 0.1014], ["Si", 0.3333, 0.8333, 0.1014], ["Si", 0.1667, 1.0, 0.1014], ["Si", 0.3333, 0.3333, 0.1014], ["Si", 0.5, 0.6667, 0.1014], ["Si", 0.5, 0.1667, 0.1014], ["Si", 0.6667, 0.5, 0.1014], ["Si", 0.8333, 0.8333, 0.1014], ["Si", 0.6667, 1.0, 0.1014], ["Si", 0.8333, 0.3333, 0.1014], ["Si", 0.0, 0.6667, 0.1014], ["Si", 0.0, 0.1667, 0.1014], ["C", 0.1667, 0.6667, 0.1141], ["C", 0.3333, 0.0, 0.1141], ["C", 0.1667, 0.1667, 0.1141], ["C", 0.3333, 0.5, 0.1141], ["C", 0.5, 0.8333, 0.1141], ["C", 0.5, 0.3333, 0.1141], ["C", 0.6667, 0.6667, 0.1141], ["C", 0.8333, 0.0, 0.1141], ["C", 0.6667, 0.1667, 0.1141], ["C", 0.8333, 0.5, 0.1141], ["C", 0.0, 0.8333, 0.1141], ["C", 0.0, 0.3333, 0.1141], ["Si", 0.1667, 0.6667, 0.1521], ["Si", 0.3333, 0.0, 0.1521], ["Si", 0.1667, 0.1667, 0.1521], ["Si", 0.3333, 0.5, 0.1521], ["Si", 0.5, 0.8333, 0.1521], ["Si", 0.5, 0.3333, 0.1521], ["Si", 0.6667, 0.6667, 0.1521], ["Si", 0.8333, 0.0, 0.1521], ["Si", 0.6667, 0.1667, 0.1521], ["Si", 0.8333, 0.5, 0.1521], ["Si", 0.0, 0.8333, 0.1521], ["Si", 0.0, 0.3333, 0.1521], ["C", 1.0, 0.5, 0.1647], ["C", 0.1667, 0.8333, 0.1647], ["C", 0.0, 0.0, 0.1647], ["C", 0.1667, 0.3333, 0.1647], ["C", 0.3333, 0.6667, 0.1647], ["C", 0.3333, 0.1667, 0.1647], ["C", 0.5, 0.5, 0.1647], ["C", 0.6667, 0.8333, 0.1647], ["C", 0.5, 1.0, 0.1647], ["C", 0.6667, 0.3333, 0.1647], ["C", 0.8333, 0.6667, 0.1647], ["C", 0.8333, 0.1667, 0.1647], ["Si", 1.0, 0.5, 0.2028], ["Si", 0.1667, 0.8333, 0.2028], ["Si", 0.0, 0.0, 0.2028], ["Si", 0.1667, 0.3333, 0.2028], ["Si", 0.3333, 0.6667, 0.2028], ["Si", 0.3333, 0.1667, 0.2028], ["Si", 0.5, 0.5, 0.2028], ["Si", 0.6667, 0.8333, 0.2028], ["Si", 0.5, 1.0, 0.2028], ["Si", 0.6667, 0.3333, 0.2028], ["Si", 0.8333, 0.6667, 0.2028], ["Si", 0.8333, 0.1667, 0.2028], ["C", 0.1667, 0.6667, 0.2155], ["C", 0.3333, 0.0, 0.2155], ["C", 0.1667, 0.1667, 0.2155], ["C", 0.3333, 0.5, 0.2155], ["C", 0.5, 0.8333, 0.2155], ["C", 0.5, 0.3333, 0.2155], ["C", 0.6667, 0.6667, 0.2155], ["C", 0.8333, 0.0, 0.2155], ["C", 0.6667, 0.1667, 0.2155], ["C", 0.8333, 0.5, 0.2155], ["C", 0.0, 0.8333, 0.2155], ["C", 0.0, 0.3333, 0.2155], ["H", 0.1667, 0.6667, 0.2371], ["H", 0.3333, 0.0, 0.2371], ["H", 0.1667, 0.1667, 0.2371], ["H", 0.3333, 0.5, 0.2371], ["H", 0.5, 0.8333, 0.2371], ["H", 0.5, 0.3333, 0.2371], ["H", 0.6667, 0.6667, 0.2371], ["H", 0.8333, 0.0, 0.2371], ["H", 0.6667, 0.1667, 0.2371], ["H", 0.8333, 0.5, 0.2371], ["H", 0.0, 0.8333, 0.2371], ["H", 0.0, 0.3333, 0.2371], ["Ba", 0.7544, 0.5092, 0.8646], ["Ba", 0.1509, 0.3932, 0.6644], ["O", 0.6969, 0.3341, 0.5859], ["O", 0.6785, 0.8476, 0.5875], ["Ba", 0.522, 0.3535, 0.9259], ["O", 0.2908, 0.6699, 0.6589], ["O", 0.4212, 0.9563, 0.8204], ["O", 0.0205, 0.7277, 0.6449], ["B", 0.7991, 0.3775, 0.6714], ["Ba", 0.51, 0.3164, 0.6204], ["Ba", 0.1316, 0.7173, 0.8159], ["O", 0.9826, 0.9157, 0.9015], ["Ba", 0.6346, 0.5897, 0.7026], ["B", 0.601, 0.1339, 0.9046], ["B", 0.3786, 0.8101, 0.668], ["O", 0.0057, 0.9838, 0.9657], ["O", 0.0019, 0.7061, 0.768], ["O", 0.1781, 0.6804, 0.9289], ["Ba", 0.4709, 0.6591, 0.6201], ["O", 0.2969, 0.1882, 0.8925], ["O", 0.1638, 0.0665, 0.6248], ["O", 0.6663, 0.8103, 0.9654], ["O", 0.9062, 0.357, 0.6832], ["O", 0.6813, 0.1954, 0.9283], ["B", 0.7987, 0.9564, 0.6909], ["O", 0.7662, 0.9332, 0.8861], ["O", 0.2031, 0.2786, 0.7582], ["O", 0.1099, 0.2451, 0.8746], ["Ba", 0.8549, 0.7335, 0.9437], ["O", 0.8074, 0.1808, 0.9668], ["Ba", 0.2507, 0.9675, 0.9266], ["O", 0.931, 0.3245, 0.7888], ["B", 0.2016, 0.2159, 0.8843], ["O", 0.9973, 0.2762, 0.6229], ["O", 0.4579, 0.4872, 0.9674], ["O", 0.7371, 0.3133, 0.6471], ["O", 0.8807, 0.191, 0.582], ["O", 0.4186, 0.0636, 0.7415], ["O", 0.6977, 0.5912, 0.9078], ["B", 0.019, 0.7806, 0.7455], ["O", 0.4702, 0.4128, 0.7465], ["Ba", 0.5708, 0.1149, 0.6939], ["B", 0.4218, 0.0081, 0.7966], ["B", 0.5501, 0.1449, 0.7564], ["O", 0.3716, 0.5062, 0.8047], ["O", 0.4584, 0.6881, 0.7185], ["O", 0.8097, 0.8723, 0.6743], ["Ba", 0.6542, 0.0485, 0.8523], ["O", 0.292, 0.9419, 0.7807], ["O", 0.5416, 0.1253, 0.7841], ["Ba", 0.9499, 0.5294, 0.61], ["Ba", 0.7015, 0.0883, 0.6206], ["O", 0.157, 0.7982, 0.9684], ["O", 0.4096, 0.1988, 0.67], ["B", 0.3215, 0.4346, 0.9537], ["O", 0.2984, 0.1481, 0.5844], ["O", 0.942, 0.7882, 0.8371], ["O", 0.6715, 0.2341, 0.7436], ["B", 0.0042, 0.4281, 0.8533], ["Ba", 0.4913, 0.7608, 0.9262], ["B", 0.1694, 0.6716, 0.9565], ["Ba", 0.8899, 0.8391, 0.6219], ["O", 0.1654, 0.904, 0.7388], ["O", 0.4974, 0.0097, 0.5865], ["O", 0.1297, 0.503, 0.8395], ["O", 0.8974, 0.9919, 0.8246], ["O", 0.3031, 0.6737, 0.9685], ["Ba", 0.0439, 0.6428, 0.6913], ["Ba", 0.0297, 0.3859, 0.9223], ["O", 0.3207, 0.875, 0.684], ["O", 0.5144, 0.8963, 0.6562], ["O", 0.0344, 0.025, 0.5837], ["O", 0.8285, 0.6552, 0.5856], ["Ba", 0.2851, 0.8902, 0.6222], ["B", 0.9171, 0.8888, 0.8311], ["O", 0.1329, 0.8068, 0.5839], ["O", 0.7537, 0.4585, 0.6853], ["O", 0.3232, 0.4574, 0.9275], ["B", 0.8947, 0.3664, 0.812], ["O", 0.0323, 0.5349, 0.9671], ["Ba", 0.121, 0.2769, 0.8182], ["O", 0.5405, 0.0374, 0.9663], ["B", 0.3676, 0.3003, 0.6745], ["O", 0.6692, 0.3082, 0.9679], ["O", 0.922, 0.7499, 0.7252], ["O", 0.7951, 0.043, 0.7075], ["B", 0.6727, 0.1742, 0.9569], ["O", 0.1871, 0.5266, 0.7196], ["B", 0.336, 0.3466, 0.752], ["Ba", 0.9552, 0.2798, 0.74], ["O", 0.963, 0.4573, 0.8765], ["O", 0.614, 0.5323, 0.8153], ["B", 0.0111, 0.2633, 0.5966], ["O", 0.339, 0.1654, 0.9648], ["O", 0.1424, 0.3262, 0.5835], ["O", 0.8638, 0.4749, 0.8142], ["O", 0.8959, 0.299, 0.8371], ["B", 0.4931, 0.5222, 0.8102], ["B", 0.1659, 0.0829, 0.5981], ["B", 0.3239, 0.6091, 0.7196], ["O", 0.4902, 0.4915, 0.5866], ["B", 0.2887, 0.9675, 0.7539], ["O", 0.5037, 0.9897, 0.9023], ["B", 0.8761, 0.9256, 0.893], ["Ba", 0.1525, 0.9961, 0.6864], ["O", 0.3069, 0.6614, 0.5861], ["Ba", 0.7433, 0.4871, 0.7729], ["O", 0.2474, 0.2606, 0.6908], ["O", 0.1909, 0.3566, 0.9676], ["O", 0.6279, 0.2294, 0.884], ["O", 0.4344, 0.4349, 0.6617]]}, "definitions": "The barrier for holes is the channel's valence edge less the insulator's, and that for electrons is the insulator's conduction edge less the channel's. By our own rule, the glass's valence edge passes over one filled level for every 20 anions, which in oxides usually puts it 0.2 to 0.7 eV under the highest, and with nitrogen can put it further. Its conduction edge passes over up to as many empty levels that are spread over fewer than ten atoms.", "run_times": ["r²SCAN and HSE06 on the channel's crystal (8 atoms): 8 s on 16 vCPUs (Intel Xeon).", "melt, quench and vibrations of the glass with PET-MAD, 6 runs (108 atoms): 2,261 to 2,433 s each on 4 vCPUs (AMD EPYC).", "r²SCAN relaxation of the glass in the DFT code, 6 runs (108 atoms): 517 to 604 s each on 16 vCPUs (AMD EPYC).", "levels of the glass in the DFT code, once with HSE06 and twice with dielectric-dependent PBE0, 6 runs (108 atoms): 249 to 600 s each on 16 vCPUs (AMD EPYC, Intel Xeon).", "melt and quench of the insulator on the channel with PET-MAD, 10 runs (279 atoms): 724 to 1,791 s each on 16 vCPUs (AMD EPYC, Intel Xeon).", "r²SCAN relaxation of the stack in the DFT code, 10 runs (375 atoms): 254 to 774 s each on 16 vCPUs (AMD EPYC, Intel Xeon)."]}